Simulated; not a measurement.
{"formula": "MnRhTiS4", "space_group": "Cm", "property": "orbital make-up of the electronic states", "method": {"name": "r²SCAN, with Löwdin's projections of the states", "program": "our DFT code", "known_error": "In our tests on 61 crystals, our DFT code and VASP agreed within 0.05 eV on a centre and 1 point on a share nine times in ten, but another choice of orbitals often changes a share by 10 to 60% of itself, and typically moves a centre by 0.1 eV, or by 0.3 for an early metal's d and 0.7 for a metal's p."}, "notes": ["Our DFT code projects the states on free atoms' orbitals, made orthogonal by Löwdin's method, and our own script averages over energy, so counts and shares are approximate.", "A shell's centre is the mean energy of the middle 80% of its filled states, over all its element's atoms, and its marks are the means around their 10% and 90% points. Its count includes its share of the bonds, so a formally empty shell has one too.", "Energies are from the Fermi level, and states are counted down to −12 eV, or −17 for Ti 3d and S 3p. A shell may have gaps between its marks, so its centre is a mean and needn't be a level. Weight in a distant band can pull a mark far out, and the centre too.", "Densities of states are of both spins, and are converged to about 5%, except beside narrow peaks and in dips. Those at the Fermi level are averaged over about 0.1 eV, so beside a steep edge they take in its tail.", "The rest of the states lies in shells that aren't named, such as most elements' outer s, or in no orbital, as between the atoms. Most metals' empty p shells aren't projected on, so their neighbours' counts and shares take in part of that weight.", "The remaining notes are on the crystal's structure and ground state.", "Without a U, r²SCAN can turn an insulating sulfide or selenide with moments into a metal, as r²SCAN did GaV₄S₈ in our tests, though most such metals had no gap in HSE06 either.", "r²SCAN can give a metal moments that are too large, or that the real one lacks, and can choose the wrong order."], "structure": {"cell": {"a": 12.959, "b": 3.466, "c": 5.922, "beta": 115}, "sites": [["Mn", "2a", 0, 0, 0], ["Rh", "2a", 0.2566, 0, 0.2907], ["Ti", "2a", 0.7417, 0, 0.6902], ["S", "2a", 0.1157, 0, 0.4576], ["S", "2a", 0.3565, 0, 0.0141], ["S", "2a", 0.6401, 0, 0.9884], ["S", "2a", 0.8785, 0, 0.5364]], "relaxed_in": "r²SCAN", "starting_structure": "a calculated one from the Open Quantum Materials Database"}, "values": {"filled_shells": {"Mn 3d": {"electrons_per_atom": 5.3, "centre_eV": -3.55, "lower_mark_eV": -5.4, "upper_mark_eV": -1.5}, "Rh 4d": {"electrons_per_atom": 7.9, "centre_eV": -3.47, "lower_mark_eV": -6.0, "upper_mark_eV": -1.4}, "Ti 3d": {"electrons_per_atom": 2.7, "centre_eV": -3.59, "lower_mark_eV": null, "upper_mark_eV": -0.8}, "S 3p": {"electrons_per_atom": 4.6, "centre_eV": -4.44, "lower_mark_eV": -6.5, "upper_mark_eV": -1.9}}, "states_at_the_fermi_level_per_eV_per_atom": 0.27, "mean_states_per_eV_per_atom_in_ranges_from_the_fermi_level": {"−1.5 to 0 eV": 0.28, "−0.3 to 0 eV": 0.33, "0 to 0.3 eV": 0.36, "0 to 1.5 eV": 0.8}, "shares_at_the_fermi_level_percent": {"Ti 3d": 29, "Rh 4d": 28, "S 3p": 26, "Mn 3d": 11, "the rest": 7}, "states_at_the_fermi_level_per_eV_per_atom_of_its_element": {"Mn 3d": 0.21, "Rh 4d": 0.51, "Ti 3d": 0.53, "S 3p": 0.12}}, "ground_state": {"method": "r²SCAN", "program": "our DFT code", "energy_above_hull_meV_per_atom": 57, "magnetic_order": "ferrimagnetic"}, "notes_on_the_results": {"notes": ["Part of Ti 3d lies far down, among the s bands, which pull its lower mark down to −8.6 eV, so that isn't given as a value.", "Within 1.5 eV of the Fermi level the density of states, per eV and atom and averaged over about 0.1 eV, is highest (1.25) at +1.05 eV. Within 1.5 eV of the Fermi level it is lowest (0.057) at −0.55 eV."]}, "run_times": {"this_property": ["Our DFT code, r²SCAN single point with density of states (7 atoms, 847 k-points, 4,800-point k-mesh for the density of states, spin-polarised): 2.9 min on 16 vCPUs (AMD EPYC)."]}}